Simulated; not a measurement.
{"material": "amorphous SiO₂/largely crystalline HfO₂ with an oxide layer of 75% Cs and 25% Pb", "family": "dipole layers between amorphous silica and largely crystalline hafnia", "design": {"dopant": "Cs", "codopant": "Pb", "share": 25}, "added_cations_1e14_per_cm2": {"Cs": 5.44, "Pb": 1.81}, "method": "Learned potentials made this structure. NEP89 quenched the two films, and PET-MAD relaxed them, and then, with every mass set to 25 u, melted the middle of the stack at 5000 K, held it at 3200 K for 4.5 ps, cooled it to 1400 K in 9 ps and then to 100 K, and relaxed it. r²SCAN at 500 eV (PAW, Γ point, dipole correction) then relaxed it for up to 12 steps, towards 0.12 eV/Å. Atoms tagged 0 stayed where the potentials put them, and those tagged 2 moved as one body. The undoped stacks' and crystalline oxides' values were calculated beforehand in the DFT code, with the same PAW files. A threshold shift is the vacuum step of a blank, which is the same stack with a layer of HfO₂, less this stack's.", "check_against_measurements": "This method missed its check: for six elements, differences between mean shifts were 0.32 V off, where 0.25 was allowed and predicting no change gives 0.44. That supports a large change's direction, and not its size. The other quantities are unchecked. No measured shift was compared for Cs. No measured shift was compared for Pb.", "limits": "There is no silicon channel, gate metal or fixed charge, and the layer was put at the interface by hand. The potentials have no explicit long-range electrostatics. PET-MAD's energies favour large dipoles more than r²SCAN's do, so it probably exaggerates differences between layers. The slab's free faces can set its gap. The melt's height is fixed by an assumed volume for each oxide, which the added thickness mostly repeats.", "note": "This is one small glass. Its step scatters from glass to glass by 0.6 to 1.2 V, depending on the layer, so only the mean of many is a prediction. A state's shares are as the DFT code divides it among the atoms, and another division would give other shares.", "zero_of_the_shifts": "The blank only adds HfO₂ to HfO₂, which should shift nothing, yet its vacuum step lies 0.26 ± 0.05 V from that of the stack with no layer, for an unknown cause. So the zero of these shifts is unsure by about that much, and those from the blank were mostly more negative than the measured ones.", "threshold_shift_of_all_cells_V": {"mean": -2.036, "standard_error": 0.105, "cells": 127, "mean_from_the_stack_with_no_layer": -1.767}, "r2SCAN": {"vacuum_step_hafnia_less_silica_eV": 1.663, "slab_gap_eV": 2.56, "highest_filled_state_shares": {"O": 0.75, "Si": 0.01, "Hf": 0.04, "Cs": 0.01, "Pb": 0.2}, "lowest_empty_state_shares": {"O": 0.63, "Si": 0.3, "Hf": 0.0, "Cs": 0.03, "Pb": 0.05}, "threshold_shift_V": -3.08, "largest_force_left_eV_per_angstrom": 0.784, "dopants": {"Cs": {"effective_coordination_number": 6.28, "oxygen_bond_angstrom": 3.104, "share_of_its_oxygens_on_Si": 0.64, "share_of_its_oxygens_on_Hf": 0.39}, "Pb": {"effective_coordination_number": 2.85, "oxygen_bond_angstrom": 2.321, "share_of_its_oxygens_on_Si": 0.29, "share_of_its_oxygens_on_Hf": 0.71}}, "Si_O_Si_bridges": 46, "oxygens_on_one_Si": 5, "O_O_bonds": 0}, "structure_from_the_learned_potentials": {"cell_angstrom": [10.5, 10.5, 30.0], "elements": "O O O O O O Si O O O O O Si Si O O Si O O Si O O Si Si O O O Si O Si Si O O O O O Si O O O Si O O Si Si Si O Si Si Si Si Si O O Si Si O O O O O Si O O Si O O O O O O O Hf O Hf Hf O Hf Hf Hf O Hf O O O O O O O Hf Hf O Hf Hf O O O O Hf O O O Hf O O O O Hf O O O O O Hf O O O Hf Hf Hf O Hf O O O Hf Hf O O O O O O O O O O Hf Hf O O O Hf O Cs Pb Cs Cs Cs Cs Cs O O O Pb O O", "tags": "1101110100001111010000111111010101100110101000101111100111111001100000012111212122221221212121112122112121121112211121111222212211221222212111221111111111111", "positions_angstrom": [[8.914, 2.015, 11.747], [2.538, 9.878, 12.379], [5.738, 10.232, 6.17], [6.686, 9.012, 14.927], [4.578, 5.486, 13.806], [4.203, 0.45, 10.642], [6.43, 6.566, 7.399], [4.69, 6.078, 11.16], [1.25, 0.537, 7.283], [0.655, 1.933, 5.163], [3.642, 8.702, 6.609], [6.142, 5.999, 8.92], [5.569, 2.289, 12.86], [5.194, 6.957, 9.922], [10.064, 1.323, 8.942], [5.038, 9.433, 12.766], [0.728, 7.141, 7.8], [2.32, 1.876, 9.247], [9.621, 7.134, 5.253], [8.644, 1.46, 8.138], [10.139, 5.967, 7.557], [3.02, 0.403, 5.49], [5.652, 4.697, 14.791], [10.429, 2.074, 12.445], [7.536, 8.843, 12.591], [7.694, 10.389, 10.579], [8.757, 7.83, 10.454], [4.02, 5.067, 12.338], [0.461, 9.756, 5.058], [6.443, 9.795, 13.542], [0.999, 1.764, 8.32], [4.585, 3.603, 12.02], [2.16, 6.698, 7.147], [0.765, 7.337, 9.401], [6.362, 2.153, 11.387], [4.944, 6.432, 6.684], [1.363, 0.512, 5.667], [7.761, 2.212, 9.298], [0.054, 1.676, 13.945], [7.773, 0.113, 7.912], [3.169, 0.46, 9.407], [8.379, 9.39, 5.741], [0.365, 5.358, 14.096], [7.14, 9.61, 6.798], [4.124, 10.233, 6.548], [3.674, 7.267, 7.319], [4.173, 1.402, 13.081], [10.28, 2.947, 6.148], [10.358, 7.496, 10.733], [7.551, 8.823, 10.95], [1.343, 10.041, 11.285], [7.722, 1.505, 10.824], [10.492, 6.156, 11.597], [0.056, 8.493, 7.204], [9.87, 8.713, 5.751], [4.0, 0.045, 12.24], [0.726, 0.991, 11.456], [0.345, 8.809, 11.557], [6.113, 3.316, 14.009], [2.424, 5.279, 12.247], [0.417, 3.597, 12.034], [9.252, 5.818, 6.201], [8.962, 2.128, 6.686], [6.158, 8.177, 10.387], [0.821, 5.086, 12.625], [9.746, 4.379, 5.557], [3.961, 7.389, 8.914], [6.796, 8.162, 7.462], [7.65, 5.815, 6.606], [4.055, 0.388, 8.041], [0.745, 3.134, 7.463], [2.02, 9.879, 9.788], [5.251, 6.751, 23.412], [7.962, 4.307, 20.303], [1.701, 0.549, 19.535], [6.985, 2.607, 20.696], [5.251, 2.867, 24.885], [6.804, 5.988, 20.377], [3.501, 4.163, 24.515], [2.137, 8.414, 18.063], [1.751, 2.868, 24.888], [7.002, 9.414, 24.513], [0.001, 0.384, 23.127], [7.001, 2.913, 22.931], [6.605, 0.881, 13.487], [5.254, 8.119, 24.883], [5.251, 0.059, 24.937], [5.313, 4.2, 20.521], [3.499, 2.912, 22.93], [1.822, 5.576, 19.739], [3.501, 9.413, 24.513], [8.833, 1.983, 21.334], [6.999, 4.163, 24.515], [0.044, 3.047, 20.736], [1.053, 10.067, 17.854], [1.732, 1.696, 21.304], [3.501, 0.385, 23.123], [6.074, 2.44, 18.708], [8.749, 6.749, 23.413], [0.005, 8.164, 22.927], [3.437, 9.623, 19.069], [7.067, 7.86, 19.523], [0.002, 9.411, 24.514], [3.057, 8.198, 16.407], [3.502, 5.636, 23.126], [9.25, 9.544, 20.593], [3.214, 4.3, 18.898], [1.751, 6.749, 23.411], [3.404, 1.689, 19.264], [0.152, 4.571, 19.424], [6.963, 5.655, 14.887], [8.752, 8.118, 24.884], [8.751, 0.06, 24.942], [5.131, 0.454, 19.282], [5.187, 9.527, 20.858], [1.762, 6.877, 21.335], [0.002, 2.911, 22.933], [7.3, 9.179, 20.904], [10.444, 8.046, 20.775], [3.554, 3.078, 20.807], [5.136, 1.744, 21.319], [5.252, 1.5, 23.413], [3.502, 8.162, 22.928], [1.751, 5.309, 24.938], [5.251, 5.309, 24.94], [5.116, 4.131, 18.258], [1.751, 1.499, 23.415], [8.752, 2.868, 24.888], [7.069, 0.508, 20.028], [5.175, 6.864, 21.329], [8.748, 5.309, 24.941], [7.0, 5.635, 23.125], [3.287, 7.06, 19.193], [7.005, 8.164, 22.928], [1.751, 8.118, 24.882], [7.004, 0.387, 23.125], [1.752, 0.059, 24.941], [3.619, 8.269, 20.802], [0.0, 4.163, 24.517], [0.597, 7.238, 18.92], [5.666, 10.184, 17.597], [8.705, 6.912, 21.301], [8.753, 1.501, 23.416], [10.499, 5.636, 23.127], [7.82, 4.869, 11.742], [5.322, 8.147, 16.961], [4.891, 3.346, 9.006], [8.548, 0.632, 17.471], [9.016, 5.39, 17.455], [0.938, 9.548, 14.846], [1.725, 3.245, 15.855], [6.3, 5.633, 18.457], [1.906, 4.196, 21.2], [5.0, 4.305, 16.21], [8.197, 7.379, 14.548], [0.242, 1.852, 19.182], [1.618, 9.327, 20.682]]}, "structure_after_r2SCAN": {"cell_angstrom": [10.5, 10.5, 30.0], "elements": "O O O O O O Si O O O O O Si Si O O Si O O Si O O Si Si O O O Si O Si Si O O O O O Si O O O Si O O Si Si Si O Si Si Si Si Si O O Si Si O O O O O Si O O Si O O O O O O O Hf O Hf Hf O Hf Hf Hf O Hf O O O O O O O Hf Hf O Hf Hf O O O O Hf O O O Hf O O O O Hf O O O O O Hf O O O Hf Hf Hf O Hf O O O Hf Hf O O O O O O O O O O Hf Hf O O O Hf O Cs Pb Cs Cs Cs Cs Cs O O O Pb O O", "tags": "1101110100001111010000111111010101100110101000101111100111111001100000012111212122221221212121112122112121121112211121111222212211221222212111221111111111111", "positions_angstrom": [[8.899, 2.031, 11.72], [2.513, 9.878, 12.352], [5.738, 10.232, 6.17], [6.562, 9.308, 14.982], [4.408, 5.536, 13.712], [4.2, 0.472, 10.646], [6.43, 6.566, 7.399], [4.713, 6.064, 11.118], [1.25, 0.537, 7.283], [0.655, 1.933, 5.163], [3.642, 8.702, 6.609], [6.142, 5.999, 8.92], [5.478, 2.352, 12.821], [5.214, 6.977, 9.923], [10.067, 1.302, 8.918], [5.026, 9.455, 12.747], [0.728, 7.141, 7.8], [2.328, 1.889, 9.22], [9.621, 7.134, 5.253], [8.644, 1.46, 8.138], [10.139, 5.967, 7.557], [3.02, 0.403, 5.49], [5.42, 4.772, 14.758], [10.42, 2.081, 12.392], [7.537, 8.928, 12.633], [7.593, 10.453, 10.568], [8.73, 7.927, 10.436], [3.932, 5.085, 12.242], [0.461, 9.756, 5.058], [6.441, 9.871, 13.491], [0.999, 1.764, 8.32], [4.444, 3.594, 11.974], [2.16, 6.698, 7.147], [0.741, 7.376, 9.382], [6.341, 2.314, 11.358], [4.944, 6.432, 6.684], [1.363, 0.512, 5.667], [7.762, 2.228, 9.271], [0.072, 1.635, 13.875], [7.773, 0.113, 7.912], [3.177, 0.475, 9.416], [8.379, 9.39, 5.741], [0.488, 5.435, 14.0], [7.14, 9.61, 6.798], [4.124, 10.233, 6.548], [3.674, 7.267, 7.319], [4.11, 1.422, 13.067], [10.28, 2.947, 6.148], [10.308, 7.52, 10.714], [7.522, 8.888, 11.01], [1.33, 10.051, 11.256], [7.671, 1.572, 10.83], [10.423, 6.137, 11.489], [0.056, 8.493, 7.204], [9.87, 8.713, 5.751], [3.974, 0.053, 12.252], [0.71, 1.004, 11.375], [0.348, 8.814, 11.528], [5.896, 3.361, 14.047], [2.365, 5.348, 11.968], [0.414, 3.591, 11.975], [9.252, 5.818, 6.201], [8.962, 2.128, 6.686], [6.15, 8.208, 10.387], [0.813, 5.101, 12.511], [9.746, 4.379, 5.557], [3.961, 7.389, 8.914], [6.796, 8.162, 7.462], [7.65, 5.815, 6.606], [4.055, 0.388, 8.041], [0.745, 3.134, 7.463], [2.025, 9.89, 9.759], [5.274, 7.761, 23.208], [8.049, 5.218, 20.124], [1.737, 1.607, 19.351], [7.047, 3.512, 20.542], [5.274, 3.877, 24.681], [6.889, 6.896, 20.067], [3.524, 5.173, 24.311], [2.104, 9.482, 17.9], [1.774, 3.878, 24.683], [7.025, 10.424, 24.308], [0.024, 1.394, 22.922], [7.024, 3.923, 22.726], [6.553, 0.968, 13.333], [5.277, 9.129, 24.679], [5.274, 1.069, 24.733], [5.378, 5.208, 20.256], [3.522, 3.922, 22.726], [1.786, 6.575, 19.481], [3.524, 10.423, 24.308], [8.889, 2.934, 21.14], [7.022, 5.173, 24.311], [0.028, 4.1, 20.541], [1.151, 11.188, 17.594], [1.773, 2.754, 21.076], [3.524, 1.395, 22.919], [6.192, 3.36, 18.535], [8.772, 7.759, 23.209], [0.028, 9.174, 22.722], [3.451, 10.65, 18.913], [7.037, 8.788, 19.191], [0.024, 10.421, 24.31], [2.958, 9.112, 16.236], [3.525, 6.646, 22.922], [9.2, 10.495, 20.346], [3.254, 5.342, 18.759], [1.774, 7.759, 23.206], [3.465, 2.748, 19.039], [0.113, 5.59, 19.135], [6.74, 5.682, 14.902], [8.775, 9.128, 24.68], [8.774, 1.07, 24.738], [5.173, 1.446, 19.116], [5.211, 10.493, 20.659], [1.79, 7.89, 21.102], [0.025, 3.921, 22.729], [7.274, 10.024, 20.709], [10.461, 9.074, 20.597], [3.545, 4.124, 20.625], [5.139, 2.762, 21.102], [5.275, 2.51, 23.208], [3.525, 9.172, 22.724], [1.774, 6.319, 24.734], [5.274, 6.319, 24.735], [5.147, 4.988, 18.102], [1.774, 2.509, 23.21], [8.776, 3.878, 24.684], [7.088, 1.425, 19.866], [5.289, 7.864, 21.073], [8.77, 6.319, 24.737], [7.023, 6.645, 22.921], [3.303, 8.098, 18.969], [7.028, 9.174, 22.723], [1.774, 9.128, 24.678], [7.027, 1.397, 22.921], [1.775, 1.069, 24.736], [3.644, 9.241, 20.616], [0.023, 5.173, 24.313], [0.597, 8.334, 18.739], [5.652, 11.11, 17.42], [8.647, 7.934, 21.061], [8.776, 2.511, 23.212], [10.522, 6.646, 22.923], [7.841, 4.998, 12.186], [5.179, 9.032, 17.097], [4.923, 3.363, 9.036], [8.635, 0.736, 17.455], [8.942, 4.354, 17.308], [0.57, 9.338, 14.675], [1.897, 3.137, 15.728], [6.511, 6.386, 18.042], [1.865, 5.239, 20.976], [4.696, 4.549, 16.16], [7.651, 7.425, 15.851], [0.211, 2.863, 18.986], [1.579, 10.379, 20.443]]}, "run_times": ["melt and quench of 2 cells with the learned potential PET-MAD, 64 runs (157 atoms): 2,016 to 4,639 s each on 4 vCPUs (AMD EPYC, Intel Xeon).", "r²SCAN relaxation, 127 runs (157 atoms): 111 to 1,214 s each on 16 vCPUs (AMD EPYC, Intel Xeon).", "HSE06 single point, 4 runs (157 atoms): 427 to 659 s each on 16 vCPUs (AMD EPYC)."]}